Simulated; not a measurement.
{"formula": "RaCe2MnS5", "space_group": "I4/mcm", "property": "refractive index and optical absorption", "method": {"name": "r²SCAN by independent particles, moved to HSE06's gap, without excitons, local fields, phonons or spin–orbit coupling", "program": "dft", "known_error": "We have no test on magnets, and in our tests on 54 other crystals with direct gaps over 1.2 eV, it missed the refractive index measured below the gap by 3% on average."}, "notes": ["Spin–orbit coupling, which is left out, splits a partly filled f shell, and may change the gap and this spectrum markedly.", "HSE06 can hold up moments and open a false gap in a compound that is really a metal, as many with one d electron or a mixed valence are.", "The onsets share the error of HSE06's gap. In our tests on 44 magnetic insulators of 3d metals, HSE06 missed the measured gap, mostly an edge of absorption, by 0.7 eV on average, and was usually too wide.", "Coordinates of k are in the reciprocal axes of the conventional cell.", "The remaining notes are on the crystal's structure and ground state.", "Nearly all the compounds of Ra from which the hull is built are copies of like elements' compounds, so a missing competing phase is likelier than usual.", "r²SCAN leaves the 4f electron of trivalent Ce at the Fermi level, which can make an insulator a metal. A partly filled 4f shell has several states in r²SCAN, and a calculation can end in one that is up to 0.1 eV per atom above the lowest.", "Beside the open 4f shell of trivalent Ce, Eu or Yb, the gap in r²SCAN usually opens at the 4f levels, and was 4 to 8 times too narrow in our tests on five oxides.", "r²SCAN can choose the wrong magnetic order, or give one to a crystal that really has none."], "caution": "Some of these results are doubtful; see the notes after them.", "structure": {"cell": {"a": 7.991, "c": 13.861}, "sites": [["Ra", "4a", 0, 0, 0.25], ["Ce", "8h", 0.1628, 0.6628, 0], ["Mn", "4b", 0, 0.5, 0.25], ["S", "4c", 0, 0, 0], ["S", "16l", 0.1495, 0.6495, 0.3671]], "relaxed_in": "r²SCAN", "starting_structure": "a guess, made by putting other elements into another crystal's structure, with its cell estimated from like compounds, by learned potentials and a fit to DFT's volumes"}, "values": {"refractive_index_at_long_wavelengths": 2.39, "electronic_permittivity": 5.73, "refractive_index_at_589_nm": 2.54, "refractive_index_at_589_nm_by_polarisation": {"across c": 2.56, "along c": 2.49}, "birefringence_at_long_wavelengths": 0.03, "birefringence_at_589_nm": 0.093, "abbe_number": null, "onset_of_direct_absorption_at_1_per_μm_eV": 2.37, "onset_above_band_gap_eV": 0.18, "onset_of_direct_absorption_at_10_per_μm_eV": 3.98, "direct_absorption_at_589_nm_per_μm": 0, "efficiency_of_an_ideal_solar_cell_0.5_μm_thick_by_direct_absorption_percent": 13.0}, "ground_state": {"method": "r²SCAN", "program": "dft", "energy_above_hull_meV_per_atom": 0, "magnetic_order": "ferrimagnetic", "kind_of_order_is_decided_in_this_method": false}, "notes_on_the_results": {"notes": ["Every transition is moved up by 1.71 eV, which makes the least direct gap 2.30 eV, as in HSE06. The band gap in HSE06 is 2.19 eV, and without phonons nothing is absorbed between the two.", "The transition across r²SCAN's least direct gap, at the zone-boundary point k = (0, 0, 1), is weak: its Kane energy 2|p|²/m is 0.07 eV, as a mean over polarisations (0.10 across c and 0.00 along c). The first transition at that point whose mean Kane energy is 1 eV or more lies 1.93 eV higher.", "Some polarisation reaches 1 per μm at 2.31 eV, and at 2.58 eV all of them do, a spread of 0.27 eV. By axis, it is first reached at 2.33 eV across c and 2.58 eV along c.", "Up to 9 eV, the mean ε₂, smoothed by 0.1 eV, has peaks of 0.83 at 2.6 eV and 8.2 at 7.3 eV.", "The mean index rises by 0.1599 from 656 to 486 nm, for an Abbe number of 9.6, which doesn't count, since the crystal absorbs at or near those wavelengths.", "Sunlight (AM1.5G) offers 10.9 mA/cm² above the band gap of 2.19 eV, of which a film 500 nm thick on a mirror, with no reflection at its front, absorbs 7.6 by direct transitions. With only the radiative loss of a perfect absorber with that gap, a film's efficiency would be 13.0%. That is as uncertain as the absorption near the edge.", "The shift exceeds the gap that it corrects, so the strength of the absorption near the edge is uncertain. Where that absorption is strong, the index is uncertain too, even at long wavelengths. In a magnet one shift for all transitions is crude, and those within an ion's own shell, which colour many such crystals, are missing. Its magnetic order, with its orbitals, has less symmetry than the given structure, and so adds to any difference between polarisations. Domains, or warmth, would average that part out. r²SCAN misplaces the f levels of Ce, so the transitions from or to them are unreliable.", "The order of its spins splits polarisations that the given structure makes alike, so the spread of the onsets is unsure, and the birefringence may owe something to that order.", "The remaining notes are on the crystal's structure and ground state.", "The magnetic order is undecided, since the lowest states are too close to rank with confidence.", "A distortion to a lower symmetry strains the crystal by up to 0.2% and shifts atoms by up to 0.06 Å, which is averaged out in the structure that is given."]}, "run_times": {"this_property": ["HSE06 single point with band energies (18 atoms, 16 k-points, bands at 5 k-points, spin-polarised): 38 min on 32 vCPUs (Intel Xeon).", "r²SCAN single point with independent-particle optics, with its SCF unconverged (18 atoms, 96 k-points, 149 empty bands, spin-polarised): 8.1 min on 16 vCPUs (Intel Xeon).", "r²SCAN single point with independent-particle optics (18 atoms, 96 k-points, 149 empty bands, k·p interpolation between the k-points, spin-polarised): 28 min on 32 vCPUs (Intel Xeon).", "r²SCAN single point with independent-particle optics (18 atoms, 96 k-points, 1 k-point for the optics, 95 empty bands, spin-polarised): 18 min on 16 vCPUs (Intel Xeon).", "Together these used 42 vCPU-hours."]}}